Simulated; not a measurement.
{"formula": "VMnNiPt", "space_group": "Pmmm", "property": "magnetic ground state among collinear orders", "method": {"name": "r²SCAN", "program": "our DFT code", "known_error": "On metals of V to Ni other than oxides and halides in our tests, it told rightly whether a magnet has a net moment or is an antiferromagnet in 82 of 96, made strong magnets' net moments 14% too large on average, and gave moments to 13 of 22 that have no magnetic order. Its competing phases and elements may have used any of our builds. Put on one zero, their energies agreed within 0.13 meV per atom in nine of ten, but about one magnetic run in fifty ended in another state."}, "notes": ["The moments are spins alone, and a site's is that within a sphere whose radius is about 0.4 of its atom's shortest bond.", "The values with spin–orbit coupling rest on a further run, with no atom moved and the spins started along c. All the others leave it out.", "Moments that are too large can reverse the polarisation's sign, as they do in iron.", "In our tests r²SCAN made most magnetic metals' net moments too large, a few by over half. A weak moment can be several times too large, and even a large one may not be real."], "caution": "Some of these results are doubtful; see the notes after them.", "structure": {"cell": {"a": 3.73, "b": 3.722, "c": 3.786}, "sites": [["V", "1a", 0, 0, 0], ["Mn", "1f", 0.5, 0.5, 0], ["Ni", "1d", 0.5, 0, 0.5], ["Pt", "1g", 0, 0.5, 0.5]], "relaxed_in": "r²SCAN", "starting_structure": "a calculated one from the Alexandria database"}, "values": {"magnetic_order": "ferrimagnetic", "kind_of_order_is_decided_in_this_method": true, "net_moment_μB_per_formula_unit": 1.82, "magnetisation_T": 0.4, "site_moments_μB": {"V": -1.84, "Mn": 3.44, "Ni": 0.4, "Pt": 0.12}, "spin_polarisation_at_fermi_level_percent": -85, "with_spin_orbit": {"sizes_of_spin_moments_μB": {"V": 1.82, "Mn": 3.43, "Ni": 0.39}, "net_spin_moment_μB_per_formula_unit": 1.82}, "without_it_on_the_same_k_points": {"sizes_of_spin_moments_μB": {"V": 1.84, "Mn": 3.44, "Ni": 0.4}, "net_spin_moment_μB_per_formula_unit": 1.82}, "list_of_orders": [{"order": "the ground state's order (spins opposed in all of the Mn–V pairs at 2.63 Å, none of the V–V pairs at 3.73 Å and none at 3.79 Å)", "energy_meV_per_magnetic_atom": 0}, {"order": "spins opposed in all of the Mn–V pairs at 2.63 Å, none of the V–V pairs at 3.73 Å and all at 3.79 Å (1.5 μB on V)", "energy_meV_per_magnetic_atom": 202}, {"order": "spins opposed in half of the Mn–V pairs at 2.63 Å, half of the V–V pairs at 3.73 Å and none at 3.79 Å", "energy_meV_per_magnetic_atom": 314}]}, "ground_state": {"method": "r²SCAN", "program": "our DFT code", "energy_above_hull_meV_per_atom": 3}, "repeats": [{"of": "relaxation and ground state", "report": ["VASP relaxed VMnNiPt again in r²SCAN, from our DFT code's structure but with its own starting spins, with VASP's own PAW files and energies of the elements. Our DFT code's values are in brackets.", "It has space group Pmmm, with a = 3.733 Å (3.730 Å), b = 3.723 Å (3.722 Å), c = 3.786 Å (3.786 Å).", "Formation energy: −0.498 eV per atom (−0.497).", "Volume: 13.15 Å³ per atom (13.14).", "Gap: 0.00 eV (0.00).", "Net moment: 1.82 μB per formula unit (1.82).", "Largest site moment: 3.45 μB (3.44).", "Magnetism: ferrimagnetic, with a net moment of 1.82 μB per formula unit (μ₀M = 0.404 T). Spins are opposed in all of the Mn–V pairs at 2.64 Å and in none of the Mn–Mn pairs at 3.73 Å. The moments within atomic spheres, whose radii are about 0.4 of each atom's shortest bond and so grow with it, are V −1.84, Mn 3.45, Ni 0.41, Pt 0.12 μB.", "This is the lowest state found from 12 collinear starts. On the structure relaxed from parallel spins, rougher runs with fewer k-points give the states these energies in meV per V or Mn atom, by the share of pairs that are opposed: this order (all of Mn–V at 2.64 Å, none of V–V at 3.73 Å and none at 3.78 Å), 0; all of Mn–V at 2.64 Å, none of V–V at 3.73 Å and all at 3.78 Å, +202; half of Mn–V at 2.64 Å, half of V–V at 3.73 Å and none at 3.78 Å, +312. Some spins of a parallel start turned over by themselves, so there is no relaxed parallel state to compare with. The list leaves out further states, from +314 up."], "run_times": {"this_calculation": ["VASP, r²SCAN single point, 17 runs (spin-polarised, light settings): from 80 s (4 atoms, 96 k-points) to 1.9 h (8 atoms, 294 k-points) on 4 vCPUs, summing to 4.4 h.", "VASP, r²SCAN single point, 4 runs (spin-polarised): from 13 min (16 atoms, 150 k-points, light settings) to 84 min (8 atoms, 448 k-points) on 16 vCPUs (AMD EPYC), summing to 2.6 h.", "The learned potential PET-OMat, finite-difference Hessian to precondition DFT's relaxation, 4 runs: from 5 s (4 atoms) to 9 s (8 atoms) on 4 vCPUs (AMD EPYC), summing to 32 s.", "VASP, r²SCAN relaxation, 3 runs (spin-polarised): from 2.3 min (4 atoms, 360 k-points, 2 steps) to 2.0 h (8 atoms, 6×6×6 k-mesh, 3 steps) on 16 vCPUs (AMD EPYC), summing to 2.2 h.", "VASP, r²SCAN relaxation (8 atoms, 448 k-points, spin-polarised, 2 steps): 91 min on 32 vCPUs (AMD EPYC).", "VASP, r²SCAN single point with band energies (4 atoms, 2,016 k-points, bands at 360 k-points, spin-polarised): 8.9 min on 16 vCPUs (AMD EPYC).", "Together these used 144 vCPU-hours."]}}], "notes_on_the_results": {"notes": ["By their coarse meshes of k-points, the list's energies can be several meV off.", "The polarisation is averaged over about 0.1 eV, and is negative since it favours the minority spin.", "Spins are opposed in all of the Mn–V pairs at 2.63 Å and in none of the Mn–Mn pairs at 3.73 Å.", "This is the lowest state found from 12 collinear starts. The list's distances and energies, per V or Mn atom, are from rougher runs with fewer k-points, on the structure relaxed from parallel spins. Some spins of a parallel start turned over by themselves, so there is no relaxed parallel state to compare with. The list leaves out further states, from +317 up."]}}